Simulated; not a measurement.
{"formula": "SrCa2SnSe4", "space_group": "P2/m", "property": "phonon spectrum", "method": {"name": "harmonic phonons by finite displacements in r²SCAN+rVV10", "program": "The DFT code for the forces and phonopy 4.13 for the interpolation, with our own scripts for the force constants and sums", "known_error": "In our tests of r²SCAN on insulators without moments, the highest optical frequency at Γ, without any longitudinal shift, was typically 1.3% from the measured one (91 crystals) and the entropy at 298 K 1.2% (62), with nine in ten within about 6 and 4%, but one soft polar mode was 30% too low."}, "notes": ["The force constants are from frozen waves at 8 distinct wavevectors, on a superlattice that is at least 8 Å across.", "The LO–TO splitting is from Born charges and ε∞ found by perturbation theory with r²SCAN.", "The optical frequencies at Γ are without the shift of the longitudinal modes.", "On a superlattice under 10 Å across the displacements may be off by 5% or more, since it has few of the long waves on which they rest.", "The sums over the modes are given whether or not the crystal survives to each temperature, and leave out anharmonicity and thermal expansion.", "An instability between the calculated wavevectors could be missed, as could a weak one to a uniform strain.", "The Debye temperature is that of a Debye spectrum with the same mean frequency, and can lie far from the usual one, which rests on the sound waves.", "The dispersion's lines are in the reciprocal axes of the conventional cell, and run from Γ up to the wave that doubles the primitive cell. A point with * is interpolated, which is least sure for the lowest branches, and can make a real mode imaginary. At ζ = 0 the longitudinal modes have their shift for that direction. On a superlattice under 10 Å across, a low mode with * can be off by half or more, as one was in our test of HfVGe.", "Wavevectors q are in the reciprocal axes of the conventional cell.", "The values leave out spin–orbit coupling.", "The remaining notes are on the crystal's structure and ground state.", "The gap in r²SCAN+rVV10 is typically 20 to 30% too narrow, by our tests."], "values": {"has_imaginary_modes": false, "highest_frequency_cm-1": 251, "optical_frequencies_at_gamma_cm-1": [46, 63, 69, 74, 90, 105, 116, 117, 126, 128, 128, 143, 148, 151, 159, 162, 171, 180, 181, 212, 221], "highest_longitudinal_frequency_at_gamma_cm-1": 251, "frequencies_at_zone_boundary_cm-1": {"q = (0, 1/2, 0)": [27, 71, 75, 81, 82, 89, 94, 98, 105, 114, 127, 128, 134, 136, 140, 146, 153, 163, 168, 173, 185, 191, 195, 208], "q = (0, 1/2, 1/2)": [37, 71, 84, 85, 85, 87, 92, 97, 112, 113, 118, 120, 121, 128, 134, 152, 156, 162, 170, 182, 187, 196, 197, 205], "q = (1/2, 1/2, 1/2)": [37, 62, 66, 68, 71, 77, 94, 103, 107, 114, 115, 127, 128, 135, 144, 146, 153, 159, 162, 178, 179, 186, 213, 220], "q = (1/2, 0, 1/2)": [39, 49, 51, 51, 52, 72, 78, 78, 101, 116, 125, 127, 128, 138, 147, 152, 158, 162, 164, 180, 190, 192, 201, 210], "q = (0, 0, 1/2)": [40, 52, 75, 76, 77, 77, 86, 86, 96, 100, 105, 109, 119, 131, 144, 148, 157, 167, 170, 178, 178, 196, 212, 251], "q = (1/2, 1/2, 0)": [40, 66, 70, 81, 84, 96, 101, 103, 108, 109, 114, 118, 128, 131, 131, 152, 163, 167, 168, 174, 176, 183, 210, 213], "q = (1/2, 0, 0)": [41, 58, 69, 71, 81, 82, 87, 92, 94, 95, 109, 115, 117, 120, 144, 147, 153, 165, 167, 179, 191, 195, 229, 230]}, "dispersion_cm-1": {"(ζ, 0, 0)": {"ζ = 0": [0, 0, 0, 46, 64, 69, 77, 104, 110, 116, 117, 126, 128, 128, 146, 148, 152, 159, 162, 179, 181, 211, 218, 237], "ζ = 1/8*": [18, 18, 25, 47, 67, 71, 76, 104, 109, 114, 115, 118, 128, 135, 146, 147, 149, 160, 163, 180, 180, 210, 219, 237], "ζ = 1/4*": [33, 35, 50, 50, 72, 75, 80, 100, 106, 108, 109, 114, 127, 138, 141, 144, 151, 162, 165, 180, 182, 207, 222, 235], "ζ = 3/8*": [40, 50, 60, 71, 72, 81, 88, 93, 95, 101, 107, 116, 122, 126, 143, 146, 153, 164, 167, 179, 186, 201, 226, 232], "ζ = 1/2": [41, 58, 69, 71, 81, 82, 87, 92, 94, 95, 109, 115, 117, 120, 144, 147, 153, 165, 167, 179, 191, 195, 229, 230]}, "(0, ζ, 0)": {"ζ = 0": [0, 0, 0, 63, 64, 74, 87, 90, 105, 116, 117, 126, 128, 129, 143, 148, 151, 159, 171, 172, 180, 212, 221, 233], "ζ = 1/8*": [23, 29, 45, 65, 75, 76, 91, 92, 104, 113, 116, 120, 125, 137, 144, 144, 152, 159, 170, 175, 179, 207, 216, 231], "ζ = 1/4*": [42, 45, 66, 75, 84, 91, 94, 102, 106, 107, 114, 120, 121, 134, 141, 146, 153, 163, 168, 175, 183, 197, 204, 225], "ζ = 3/8*": [36, 61, 72, 83, 85, 92, 99, 100, 106, 109, 118, 125, 129, 140, 142, 144, 148, 166, 167, 171, 189, 190, 193, 215], "ζ = 1/2": [27, 71, 75, 81, 82, 89, 94, 98, 105, 114, 127, 128, 134, 136, 140, 146, 153, 163, 168, 173, 185, 191, 195, 208]}, "(0, 0, ζ)": {"ζ = 0": [0, 0, 0, 46, 65, 69, 78, 96, 116, 116, 117, 126, 128, 128, 148, 148, 159, 162, 168, 178, 181, 186, 217, 251], "ζ = 1/8*": [16, 18, 25, 47, 67, 70, 79, 95, 112, 114, 118, 118, 129, 135, 145, 149, 155, 163, 169, 178, 180, 187, 216, 251], "ζ = 1/4*": [32, 32, 49, 51, 68, 74, 83, 94, 105, 106, 110, 121, 129, 136, 142, 148, 153, 165, 170, 178, 180, 191, 215, 251], "ζ = 3/8*": [38, 47, 62, 68, 72, 79, 88, 92, 93, 103, 104, 119, 124, 129, 145, 146, 156, 167, 170, 178, 179, 195, 213, 251], "ζ = 1/2": [40, 52, 75, 76, 77, 77, 86, 86, 96, 100, 105, 109, 119, 131, 144, 148, 157, 167, 170, 178, 178, 196, 212, 251]}}, "density_of_states": {"bin_width_cm-1": 20, "percent_of_modes": [0, 2, 6, 13, 13, 13, 13, 12, 12, 8, 7, 2, 0]}, "mean_frequency_cm-1": 127, "mean_frequency_by_element_cm-1": {"Sr": 122, "Ca": 171, "Sn": 74, "Se": 119}, "debye_temperature_of_the_mean_frequency_K": 244, "widest_gap_cm-1": 0, "zero_point_energy_meV_per_atom": 23.6, "vibrational_free_energy_meV_per_atom": {"50 K": 23, "100 K": 17, "200 K": -7, "298 K": -43, "600 K": -197, "1000 K": -461}, "vibrational_entropy_J_per_K_mol_atoms": {"50 K": 5.4, "100 K": 15.6, "200 K": 30.3, "298 K": 39.8, "600 K": 56.9, "1000 K": 69.5}, "isochoric_heat_capacity_J_per_K_mol_atoms": {"50 K": 10.3, "100 K": 18.8, "200 K": 23.1, "298 K": 24.1, "600 K": 24.7, "1000 K": 24.9}, "isochoric_specific_heat_at_298_K_J_per_g_K": 0.32, "mean_on_site_force_constant_N_per_m": {"Sr": 86, "Ca": 73, "Sn": 47, "Se": 73}, "rms_displacement_along_one_axis_at_298_K_Å": {"Sr": 0.097, "Ca": 0.101, "Sn": 0.131, "Se": 0.1}, "rms_displacement_along_one_axis_at_0_K_Å": {"Sr": 0.043, "Ca": 0.053, "Sn": 0.047, "Se": 0.045}, "rms_displacement_by_axis_at_298_K_Å": {"Sr": {"a": 0.103, "b": 0.093, "c": 0.097}, "Ca": {"a": 0.102, "b": 0.099, "c": 0.102}, "Sn": {"a": 0.122, "b": 0.128, "c": 0.136}, "Se": {"a": 0.1, "b": 0.099, "c": 0.102}}}, "structure": {"cell": {"a": 7.366, "b": 4.256, "c": 7.42, "beta": 109.37}, "sites": [["Sr", "1a", 0, 0, 0], ["Ca", "1f", 0, 0.5, 0.5], ["Ca", "1g", 0.5, 0, 0.5], ["Sn", "1e", 0.5, 0.5, 0], ["Se", "2m", 0.2496, 0, 0.7401], ["Se", "2n", 0.2567, 0.5, 0.2617]], "relaxed_in": "r²SCAN+rVV10", "starting_structure": "a calculated one from the Alexandria database"}, "ground_state": {"method": "r²SCAN+rVV10", "program": "dft", "energy_above_hull_meV_per_atom": 42, "magnetic_order": "none"}, "notes_on_the_results": {"notes": ["The zone's boundary is listed only where a wave doubles the cell. The softest mode there has 82% of its kinetic energy on Sn and 16% on Se. Sn moves furthest.", "The spectrum has no gap wider than 6 cm⁻¹."]}, "run_times": {"this_property": ["r²SCAN+rVV10 single point (8 atoms, 128 k-points): 21 s on 4 vCPUs (Intel Xeon).", "r²SCAN+rVV10 single point, 77 runs: from 6 s (8 atoms, 128 k-points) to 27 s (16 atoms, 64 k-points) on 16 vCPUs (AMD EPYC), summing to 23 min.", "r²SCAN DFPT permittivity and Born charges with their ground state (8 atoms, 80 k-points, further k-points of its own for the field's response): 57 s on 16 vCPUs (AMD EPYC).", "phonopy, phonon spectrum and thermal properties from given force constants (8 atoms): 3 s on 4 vCPUs (AMD EPYC).", "phonopy, phonon density of states from given force constants (8 atoms): 2 s on 4 vCPUs (AMD EPYC).", "phonopy, phonon dispersion from given force constants (8 atoms): 2 s on 4 vCPUs (AMD EPYC).", "Together these used 6.3 vCPU-hours."]}}